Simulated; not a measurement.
{"material": "amorphous Si₀.₉La₀.₁O₁.₆₇N₀.₁₉ on 4H-SiC", "family": "amorphous insulators on GaN and silicon carbide", "design": {"channel": "4H-SiC", "host": "Si", "guest": "La", "share": 0.1, "nitrogen": 0.1}, "what": "one periodic stack of amorphous Si₀.₉La₀.₁O₁.₆₇N₀.₁₉ and 4H-SiC(0001), with two interfaces", "formula": "La4C120H24N8O74Si154", "method": "Quenched from the melt with the learned potential PET-MAD, and partly relaxed in r²SCAN with the channel's inner planes held. The barriers use this stack's line-up, HSE06 edges for the channel, and dielectric-dependent PBE0 edges for the vibrating glass. The channel is two mirrored halves, whose backs are capped with hydrogen and face each other across a gap.", "check_against_measurements": {"summary": "Barriers for holes were compared with 18 photoemission values from three groups, mostly of simple oxides on GaN. A change of insulator within one group's values was 0.63 eV off, against 1.03 eV for predicting no change, but among the metal oxides alone it was hardly better than predicting no change. Barriers for electrons failed the same check (1.6 eV off, no better than no change), and oxynitrides, the interface's own dipole and the other properties are unchecked.", "properties": {"barrier for holes": {"bar": "missed, with an error in a change of 0.63 eV, where 0.5 was allowed and predicting no change gives 1.03", "least_change_taken_as_resolved": "0.65 eV"}}, "failed": {"barrier for electrons": "an error in a change of 1.63 eV, against a bar of 0.50 and 1.60 for predicting no change"}}, "known_limit": "Against 12 measured cases on GaN and SiC, ten of this method's conduction edges were within about 0.8 eV, as often high as low. MgO's was about 3 eV too low, and that of an oxide of Al and Ti 1.5 eV too high. So a change in the barrier for electrons between insulators was no better than predicting none.", "caveats": ["By our own rule, a cell is partly crystallised if its cations' strongest Bragg peak is over half a perfect crystal's. Glassy ones have 0.15 to 0.4 of it, and some lie between.", "The hybrid's gaps of these glasses can miss those of real films by about 2 eV either way. Silica's is 9.9 eV against a measured 8.9 (Afanas'ev and Stesmans, 2000), and MgO's barriers on GaN are 2.3 eV for holes and 0.1 for electrons, against a measured 1.2 and 2.8 (Supardan and colleagues, 2019)."], "against_photoemission": "This very pair wasn't compared. In the check's SiO₂ on 4H-SiC, the insulator's conduction edge over the channel's valence edge is 0.13 eV above one group's measured value, and the barrier for holes is 0.88 eV above one group's measured value. Nitrogen moves the valence edge, and this design may miss by another amount.", "quench_ps": 13.8, "partly_crystallised": false, "strongest_bragg_peak_of_the_cations": 0.234, "barriers_ev": {"electrons": 2.838, "holes": 1.539}, "r2scan_gap_at_one_k_point_ev": 0.361, "largest_force_left_ev_angstrom": 0.105, "structure_from_learned_potential": {"lattice_angstrom": [[9.228, 5.328, 0.0], [-9.228, 5.328, 0.0], [0.0, 0.0, 46.014]], "sites_fractional": [["Si", 0.0014, 0.5018, 0.5954], ["Si", 0.1653, 0.8354, 0.5984], ["Si", 0.0004, 0.0034, 0.5977], ["Si", 0.1666, 0.3352, 0.5976], ["Si", 0.3296, 0.6655, 0.5963], ["Si", 0.3328, 0.1651, 0.5968], ["Si", 0.4965, 0.4959, 0.5971], ["Si", 0.6651, 0.832, 0.5948], ["Si", 0.4987, 0.0015, 0.5966], ["Si", 0.6683, 0.3318, 0.596], ["Si", 0.8322, 0.6681, 0.5964], ["Si", 0.8312, 0.164, 0.5931], ["C", 0.1658, 0.6687, 0.5821], ["C", 0.3332, 0.9989, 0.5826], ["C", 0.1668, 0.1694, 0.5832], ["C", 0.3321, 0.4996, 0.5826], ["C", 0.4973, 0.8329, 0.5834], ["C", 0.5017, 0.3327, 0.5828], ["C", 0.6634, 0.6641, 0.5826], ["C", 0.8324, 0.999, 0.5812], ["C", 0.6654, 0.1655, 0.5814], ["C", 0.8332, 0.5005, 0.583], ["C", 0.9989, 0.8351, 0.5831], ["C", 0.9989, 0.332, 0.5824], ["Si", 0.1666, 0.6676, 0.5412], ["Si", 0.333, 0.9994, 0.5415], ["Si", 0.1666, 0.1673, 0.5417], ["Si", 0.333, 0.4996, 0.5413], ["Si", 0.4988, 0.8331, 0.5413], ["Si", 0.5002, 0.3332, 0.5414], ["Si", 0.666, 0.6661, 0.5412], ["Si", 0.8337, 0.9998, 0.5405], ["Si", 0.6659, 0.1663, 0.5405], ["Si", 0.8333, 0.5003, 0.5412], ["Si", 0.0001, 0.834, 0.5417], ["Si", 0.0003, 0.333, 0.5409], ["C", 0.1667, 0.5, 0.5273], ["C", 0.3333, 0.8333, 0.5273], ["C", 0.1667, 1.0, 0.5273], ["C", 0.3333, 0.3333, 0.5273], ["C", 0.5, 0.6667, 0.5273], ["C", 0.5, 0.1667, 0.5273], ["C", 0.6667, 0.5, 0.5273], ["C", 0.8333, 0.8333, 0.5273], ["C", 0.6667, 1.0, 0.5273], ["C", 0.8333, 0.3333, 0.5273], ["C", 0.0, 0.6667, 0.5273], ["C", 0.0, 0.1667, 0.5273], ["Si", 0.1667, 0.5, 0.4861], ["Si", 0.3333, 0.8333, 0.4861], ["Si", 0.1667, 1.0, 0.4861], ["Si", 0.3333, 0.3333, 0.4861], ["Si", 0.5, 0.6667, 0.4861], ["Si", 0.5, 0.1667, 0.4861], ["Si", 0.6667, 0.5, 0.4861], ["Si", 0.8333, 0.8333, 0.4861], ["Si", 0.6667, 1.0, 0.4861], ["Si", 0.8333, 0.3333, 0.4861], ["Si", 0.0, 0.6667, 0.4861], ["Si", 0.0, 0.1667, 0.4861], ["C", 0.1667, 0.6667, 0.4724], ["C", 0.3333, 0.0, 0.4724], ["C", 0.1667, 0.1667, 0.4724], ["C", 0.3333, 0.5, 0.4724], ["C", 0.5, 0.8333, 0.4724], ["C", 0.5, 0.3333, 0.4724], ["C", 0.6667, 0.6667, 0.4724], ["C", 0.8333, 0.0, 0.4724], ["C", 0.6667, 0.1667, 0.4724], ["C", 0.8333, 0.5, 0.4724], ["C", 0.0, 0.8333, 0.4724], ["C", 0.0, 0.3333, 0.4724], ["Si", 0.1667, 0.6667, 0.4314], ["Si", 0.3333, 0.0, 0.4314], ["Si", 0.1667, 0.1667, 0.4314], ["Si", 0.3333, 0.5, 0.4314], ["Si", 0.5, 0.8333, 0.4314], ["Si", 0.5, 0.3333, 0.4314], ["Si", 0.6667, 0.6667, 0.4314], ["Si", 0.8333, 0.0, 0.4314], ["Si", 0.6667, 0.1667, 0.4314], ["Si", 0.8333, 0.5, 0.4314], ["Si", 0.0, 0.8333, 0.4314], ["Si", 0.0, 0.3333, 0.4314], ["C", 1.0, 0.5, 0.4178], ["C", 0.1667, 0.8333, 0.4178], ["C", 0.0, 0.0, 0.4178], ["C", 0.1667, 0.3333, 0.4178], ["C", 0.3333, 0.6667, 0.4178], ["C", 0.3333, 0.1667, 0.4178], ["C", 0.5, 0.5, 0.4178], ["C", 0.6667, 0.8333, 0.4178], ["C", 0.5, 1.0, 0.4178], ["C", 0.6667, 0.3333, 0.4178], ["C", 0.8333, 0.6667, 0.4178], ["C", 0.8333, 0.1667, 0.4178], ["Si", 1.0, 0.5, 0.3767], ["Si", 0.1667, 0.8333, 0.3767], ["Si", 0.0, 0.0, 0.3767], ["Si", 0.1667, 0.3333, 0.3767], ["Si", 0.3333, 0.6667, 0.3767], ["Si", 0.3333, 0.1667, 0.3767], ["Si", 0.5, 0.5, 0.3767], ["Si", 0.6667, 0.8333, 0.3767], ["Si", 0.5, 1.0, 0.3767], ["Si", 0.6667, 0.3333, 0.3767], ["Si", 0.8333, 0.6667, 0.3767], ["Si", 0.8333, 0.1667, 0.3767], ["C", 0.1667, 0.6667, 0.363], ["C", 0.3333, 0.0, 0.363], ["C", 0.1667, 0.1667, 0.363], ["C", 0.3333, 0.5, 0.363], ["C", 0.5, 0.8333, 0.363], ["C", 0.5, 0.3333, 0.363], ["C", 0.6667, 0.6667, 0.363], ["C", 0.8333, 0.0, 0.363], ["C", 0.6667, 0.1667, 0.363], ["C", 0.8333, 0.5, 0.363], ["C", 0.0, 0.8333, 0.363], ["C", 0.0, 0.3333, 0.363], ["H", 0.1667, 0.6667, 0.3397], ["H", 0.3333, 0.0, 0.3397], ["H", 0.1667, 0.1667, 0.3397], ["H", 0.3333, 0.5, 0.3397], ["H", 0.5, 0.8333, 0.3397], ["H", 0.5, 0.3333, 0.3397], ["H", 0.6667, 0.6667, 0.3397], ["H", 0.8333, 0.0, 0.3397], ["H", 0.6667, 0.1667, 0.3397], ["H", 0.8333, 0.5, 0.3397], ["H", 0.0, 0.8333, 0.3397], ["H", 0.0, 0.3333, 0.3397], ["Si", 0.9969, 0.5056, 0.0025], ["Si", 0.164, 0.8386, 0.0014], ["Si", 0.9962, 0.9973, 0.0018], ["Si", 0.159, 0.3331, 0.0007], ["Si", 0.3275, 0.6692, 0.0016], ["Si", 0.3268, 0.1674, 0.0017], ["Si", 0.4942, 0.4921, 0.9984], ["Si", 0.6586, 0.8382, 0.9979], ["Si", 0.5002, 0.0065, 0.0012], ["Si", 0.672, 0.3314, 0.0013], ["Si", 0.8303, 0.6698, 0.0002], ["Si", 0.8364, 0.1691, 0.0015], ["C", 0.1642, 0.672, 0.0149], ["C", 0.3319, 0.0044, 0.014], ["C", 0.1626, 0.1678, 0.0143], ["C", 0.3308, 0.4989, 0.0121], ["C", 0.4962, 0.8363, 0.0137], ["C", 0.4991, 0.3304, 0.0126], ["C", 0.6578, 0.6666, 0.0111], ["C", 0.8294, 0.9976, 0.0132], ["C", 0.6691, 0.1666, 0.0152], ["C", 0.8288, 0.5026, 0.0146], ["C", 0.9969, 0.8333, 0.015], ["C", 0.9984, 0.3373, 0.0149], ["Si", 0.1663, 0.668, 0.0555], ["Si", 0.3332, 0.0011, 0.0553], ["Si", 0.1662, 0.1668, 0.0554], ["Si", 0.3334, 0.4998, 0.0544], ["Si", 0.5, 0.834, 0.0548], ["Si", 0.4999, 0.3328, 0.0548], ["Si", 0.6645, 0.6667, 0.0539], ["Si", 0.832, 0.9987, 0.0548], ["Si", 0.6675, 0.1666, 0.0555], ["Si", 0.8325, 0.5004, 0.0552], ["Si", 0.9993, 0.8328, 0.0554], ["Si", 0.9997, 0.3339, 0.0555], ["C", 0.1667, 0.5, 0.0683], ["C", 0.3333, 0.8333, 0.0683], ["C", 0.1667, 1.0, 0.0683], ["C", 0.3333, 0.3333, 0.0683], ["C", 0.5, 0.6667, 0.0683], ["C", 0.5, 0.1667, 0.0683], ["C", 0.6667, 0.5, 0.0683], ["C", 0.8333, 0.8333, 0.0683], ["C", 0.6667, 1.0, 0.0683], ["C", 0.8333, 0.3333, 0.0683], ["C", 0.0, 0.6667, 0.0683], ["C", 0.0, 0.1667, 0.0683], ["Si", 0.1667, 0.5, 0.1094], ["Si", 0.3333, 0.8333, 0.1094], ["Si", 0.1667, 1.0, 0.1094], ["Si", 0.3333, 0.3333, 0.1094], ["Si", 0.5, 0.6667, 0.1094], ["Si", 0.5, 0.1667, 0.1094], ["Si", 0.6667, 0.5, 0.1094], ["Si", 0.8333, 0.8333, 0.1094], ["Si", 0.6667, 1.0, 0.1094], ["Si", 0.8333, 0.3333, 0.1094], ["Si", 0.0, 0.6667, 0.1094], ["Si", 0.0, 0.1667, 0.1094], ["C", 0.1667, 0.6667, 0.1231], ["C", 0.3333, 0.0, 0.1231], ["C", 0.1667, 0.1667, 0.1231], ["C", 0.3333, 0.5, 0.1231], ["C", 0.5, 0.8333, 0.1231], ["C", 0.5, 0.3333, 0.1231], ["C", 0.6667, 0.6667, 0.1231], ["C", 0.8333, 0.0, 0.1231], ["C", 0.6667, 0.1667, 0.1231], ["C", 0.8333, 0.5, 0.1231], ["C", 0.0, 0.8333, 0.1231], ["C", 0.0, 0.3333, 0.1231], ["Si", 0.1667, 0.6667, 0.1642], ["Si", 0.3333, 0.0, 0.1642], ["Si", 0.1667, 0.1667, 0.1642], ["Si", 0.3333, 0.5, 0.1642], ["Si", 0.5, 0.8333, 0.1642], ["Si", 0.5, 0.3333, 0.1642], ["Si", 0.6667, 0.6667, 0.1642], ["Si", 0.8333, 0.0, 0.1642], ["Si", 0.6667, 0.1667, 0.1642], ["Si", 0.8333, 0.5, 0.1642], ["Si", 0.0, 0.8333, 0.1642], ["Si", 0.0, 0.3333, 0.1642], ["C", 1.0, 0.5, 0.1777], ["C", 0.1667, 0.8333, 0.1777], ["C", 0.0, 0.0, 0.1777], ["C", 0.1667, 0.3333, 0.1777], ["C", 0.3333, 0.6667, 0.1777], ["C", 0.3333, 0.1667, 0.1777], ["C", 0.5, 0.5, 0.1777], ["C", 0.6667, 0.8333, 0.1777], ["C", 0.5, 1.0, 0.1777], ["C", 0.6667, 0.3333, 0.1777], ["C", 0.8333, 0.6667, 0.1777], ["C", 0.8333, 0.1667, 0.1777], ["Si", 1.0, 0.5, 0.2189], ["Si", 0.1667, 0.8333, 0.2189], ["Si", 0.0, 0.0, 0.2189], ["Si", 0.1667, 0.3333, 0.2189], ["Si", 0.3333, 0.6667, 0.2189], ["Si", 0.3333, 0.1667, 0.2189], ["Si", 0.5, 0.5, 0.2189], ["Si", 0.6667, 0.8333, 0.2189], ["Si", 0.5, 1.0, 0.2189], ["Si", 0.6667, 0.3333, 0.2189], ["Si", 0.8333, 0.6667, 0.2189], ["Si", 0.8333, 0.1667, 0.2189], ["C", 0.1667, 0.6667, 0.2326], ["C", 0.3333, 0.0, 0.2326], ["C", 0.1667, 0.1667, 0.2326], ["C", 0.3333, 0.5, 0.2326], ["C", 0.5, 0.8333, 0.2326], ["C", 0.5, 0.3333, 0.2326], ["C", 0.6667, 0.6667, 0.2326], ["C", 0.8333, 0.0, 0.2326], ["C", 0.6667, 0.1667, 0.2326], ["C", 0.8333, 0.5, 0.2326], ["C", 0.0, 0.8333, 0.2326], ["C", 0.0, 0.3333, 0.2326], ["H", 0.1667, 0.6667, 0.2558], ["H", 0.3333, 0.0, 0.2558], ["H", 0.1667, 0.1667, 0.2558], ["H", 0.3333, 0.5, 0.2558], ["H", 0.5, 0.8333, 0.2558], ["H", 0.5, 0.3333, 0.2558], ["H", 0.6667, 0.6667, 0.2558], ["H", 0.8333, 0.0, 0.2558], ["H", 0.6667, 0.1667, 0.2558], ["H", 0.8333, 0.5, 0.2558], ["H", 0.0, 0.8333, 0.2558], ["H", 0.0, 0.3333, 0.2558], ["Si", 0.4378, 0.1689, 0.7985], ["Si", 0.0058, 0.0424, 0.8274], ["O", 0.5616, 0.759, 0.8252], ["N", 0.0252, 0.0445, 0.8661], ["O", 0.4887, 0.4849, 0.6321], ["O", 0.0137, 0.9989, 0.9661], ["O", 0.4375, 0.8141, 0.9219], ["O", 0.3277, 0.776, 0.7356], ["O", 0.1398, 0.3175, 0.9653], ["O", 0.8195, 0.6503, 0.7407], ["O", 0.6885, 0.3161, 0.9664], ["Si", 0.5685, 0.9365, 0.9412], ["O", 0.1186, 0.7298, 0.822], ["Si", 0.5558, 0.755, 0.8596], ["O", 0.8842, 0.795, 0.6821], ["O", 0.6433, 0.8591, 0.9617], ["Si", 0.6935, 0.3537, 0.8475], ["O", 0.806, 0.14, 0.6318], ["O", 0.3982, 0.5367, 0.6832], ["O", 0.14, 0.984, 0.9153], ["O", 0.8603, 0.1654, 0.8756], ["O", 0.6785, 0.7181, 0.8712], ["Si", 0.7523, 0.2043, 0.7142], ["O", 0.3284, 0.1592, 0.6311], ["O", 0.5105, 0.2486, 0.927], ["Si", 0.0145, 0.1787, 0.8834], ["O", 0.3762, 0.3696, 0.9087], ["La", 0.7268, 0.6214, 0.9228], ["Si", 0.6836, 0.6756, 0.7461], ["O", 0.1374, 0.6614, 0.9236], ["O", 0.9183, 0.233, 0.7194], ["Si", 0.0443, 0.6029, 0.6928], ["Si", 0.2351, 0.8513, 0.7277], ["O", 0.8212, 0.66, 0.6316], ["O", 0.1978, 0.2918, 0.7186], ["Si", 0.6838, 0.859, 0.8005], ["O", 0.1455, 0.7781, 0.6961], ["O", 0.0105, 0.1491, 0.9191], ["Si", 0.7791, 0.3671, 0.797], ["Si", 0.9844, 0.5168, 0.9328], ["N", 0.8628, 0.4328, 0.8319], ["N", 0.5137, 0.0273, 0.9644], ["O", 0.0492, 0.156, 0.7636], ["O", 0.8376, 0.4991, 0.9219], ["O", 0.7008, 0.7538, 0.7781], ["O", 0.6905, 0.4839, 0.8677], ["Si", 0.0368, 0.1805, 0.7283], ["O", 0.8543, 0.6824, 0.8289], ["O", 0.7734, 0.229, 0.7818], ["O", 0.02, 0.4992, 0.6307], ["O", 0.3028, 0.0218, 0.7203], ["Si", 0.9489, 0.6073, 0.8166], ["O", 0.1654, 0.3634, 0.6337], ["La", 0.1904, 0.0186, 0.6667], ["O", 0.1642, 0.8433, 0.6332], ["Si", 0.8327, 0.8926, 0.7001], ["Si", 0.7934, 0.6639, 0.8612], ["O", 0.3268, 0.2203, 0.7857], ["O", 0.5982, 0.9182, 0.8724], ["O", 0.6947, 0.1742, 0.6801], ["Si", 0.144, 0.992, 0.9493], ["O", 0.1353, 0.5283, 0.6799], ["O", 0.1892, 0.9155, 0.8642], ["O", 0.6579, 0.0567, 0.7343], ["Si", 0.6035, 0.1834, 0.9427], ["O", 0.4963, 0.1133, 0.7712], ["O", 0.1561, 0.3419, 0.8783], ["O", 0.1715, 0.8741, 0.9661], ["O", 0.4135, 0.2959, 0.6799], ["N", 0.8982, 0.5375, 0.7826], ["N", 0.9853, 0.0165, 0.6345], ["O", 0.2551, 0.4277, 0.7763], ["O", 0.9985, 0.5178, 0.9681], ["O", 0.0999, 0.7911, 0.7528], ["O", 0.6833, 0.3123, 0.6319], ["O", 0.6803, 0.8499, 0.6303], ["Si", 0.9969, 0.2499, 0.9436], ["O", 0.704, 0.8001, 0.7228], ["Si", 0.1659, 0.51, 0.6454], ["O", 0.8591, 0.1729, 0.9662], ["O", 0.2847, 0.5297, 0.9219], ["Si", 0.3065, 0.4635, 0.8922], ["Si", 0.4092, 0.311, 0.9383], ["O", 0.1085, 0.2078, 0.8169], ["Si", 0.6877, 0.0932, 0.8817], ["N", 0.6591, 0.0916, 0.9195], ["La", 0.3141, 0.5472, 0.7285], ["Si", 0.6338, 0.0843, 0.7674], ["Si", 0.0606, 0.9175, 0.8827], ["Si", 0.824, 0.9898, 0.6436], ["O", 0.6446, 0.2085, 0.868], ["O", 0.8336, 0.6845, 0.9658], ["N", 0.6015, 0.3032, 0.8143], ["Si", 0.955, 0.6314, 0.75], ["O", 0.4809, 0.4479, 0.962], ["O", 0.9873, 0.3707, 0.9248], ["O", 0.0748, 0.9473, 0.8157], ["O", 0.8969, 0.5587, 0.6763], ["O", 0.5243, 0.0259, 0.6329], ["O", 0.2946, 0.1637, 0.961], ["La", 0.4669, 0.279, 0.726], ["Si", 0.4747, 0.4598, 0.6673], ["O", 0.0017, 0.5456, 0.7266], ["O", 0.7029, 0.3129, 0.727], ["Si", 0.1886, 0.2634, 0.7842], ["O", 0.3147, 0.6764, 0.9671], ["N", 0.9161, 0.7523, 0.8881], ["Si", 0.2898, 0.6741, 0.9324], ["O", 0.3509, 0.0247, 0.8193], ["O", 0.5318, 0.5295, 0.7435], ["O", 0.8345, 0.9636, 0.8187], ["O", 0.6167, 0.953, 0.7875], ["O", 0.786, 0.9795, 0.6779], ["Si", 0.8073, 0.6358, 0.666], ["O", 0.4095, 0.6066, 0.8726], ["Si", 0.6685, 0.1659, 0.6459], ["O", 0.6467, 0.5431, 0.6785], ["O", 0.31, 0.6499, 0.6321], ["O", 0.9803, 0.0168, 0.7152], ["Si", 0.1883, 0.9036, 0.8288]]}, "structure_after_r2scan": {"lattice_angstrom": [[9.228, 5.328, 0.0], [-9.228, 5.328, 0.0], [0.0, 0.0, 46.014]], "sites_fractional": [["Si", 0.0029, 0.5013, 0.5947], ["Si", 0.1665, 0.8351, 0.5974], ["Si", 0.0015, 0.0031, 0.5967], ["Si", 0.168, 0.3349, 0.5966], ["Si", 0.331, 0.6653, 0.5955], ["Si", 0.3333, 0.165, 0.5959], ["Si", 0.4987, 0.4961, 0.5965], ["Si", 0.6668, 0.8321, 0.5943], ["Si", 0.5003, 0.0019, 0.596], ["Si", 0.6698, 0.3315, 0.5954], ["Si", 0.8341, 0.6676, 0.5958], ["Si", 0.8326, 0.1636, 0.5925], ["C", 0.1672, 0.6686, 0.5816], ["C", 0.3345, 0.9991, 0.5821], ["C", 0.1679, 0.1692, 0.5824], ["C", 0.3343, 0.4997, 0.5821], ["C", 0.4988, 0.8331, 0.5831], ["C", 0.5029, 0.3325, 0.5826], ["C", 0.6653, 0.6643, 0.5824], ["C", 0.8333, 0.9989, 0.5806], ["C", 0.6671, 0.1654, 0.5809], ["C", 0.8347, 0.5003, 0.5825], ["C", 0.9999, 0.8346, 0.5825], ["C", 0.9997, 0.3314, 0.5819], ["Si", 0.1668, 0.6677, 0.5411], ["Si", 0.3334, 0.9993, 0.5414], ["Si", 0.1668, 0.1673, 0.5415], ["Si", 0.3334, 0.4995, 0.5413], ["Si", 0.499, 0.8331, 0.5413], ["Si", 0.5005, 0.3331, 0.5414], ["Si", 0.6662, 0.666, 0.5412], ["Si", 0.8338, 0.9997, 0.5404], ["Si", 0.6661, 0.1662, 0.5404], ["Si", 0.8336, 0.5003, 0.5411], ["Si", 0.0002, 0.8338, 0.5416], ["Si", 0.0002, 0.3327, 0.5408], ["C", 0.1667, 0.5, 0.5273], ["C", 0.3333, 0.8333, 0.5273], ["C", 0.1667, 1.0, 0.5273], ["C", 0.3333, 0.3333, 0.5273], ["C", 0.5, 0.6667, 0.5273], ["C", 0.5, 0.1667, 0.5273], ["C", 0.6667, 0.5, 0.5273], ["C", 0.8333, 0.8333, 0.5273], ["C", 0.6667, 1.0, 0.5273], ["C", 0.8333, 0.3333, 0.5273], ["C", 0.0, 0.6667, 0.5273], ["C", 0.0, 0.1667, 0.5273], ["Si", 0.1667, 0.5, 0.4861], ["Si", 0.3333, 0.8333, 0.4861], ["Si", 0.1667, 1.0, 0.4861], ["Si", 0.3333, 0.3333, 0.4861], ["Si", 0.5, 0.6667, 0.4861], ["Si", 0.5, 0.1667, 0.4861], ["Si", 0.6667, 0.5, 0.4861], ["Si", 0.8333, 0.8333, 0.4861], ["Si", 0.6667, 1.0, 0.4861], ["Si", 0.8333, 0.3333, 0.4861], ["Si", 0.0, 0.6667, 0.4861], ["Si", 0.0, 0.1667, 0.4861], ["C", 0.1667, 0.6667, 0.4724], ["C", 0.3333, 0.0, 0.4724], ["C", 0.1667, 0.1667, 0.4724], ["C", 0.3333, 0.5, 0.4724], ["C", 0.5, 0.8333, 0.4724], ["C", 0.5, 0.3333, 0.4724], ["C", 0.6667, 0.6667, 0.4724], ["C", 0.8333, 0.0, 0.4724], ["C", 0.6667, 0.1667, 0.4724], ["C", 0.8333, 0.5, 0.4724], ["C", 0.0, 0.8333, 0.4724], ["C", 0.0, 0.3333, 0.4724], ["Si", 0.1667, 0.6667, 0.4314], ["Si", 0.3333, 0.0, 0.4314], ["Si", 0.1667, 0.1667, 0.4314], ["Si", 0.3333, 0.5, 0.4314], ["Si", 0.5, 0.8333, 0.4314], ["Si", 0.5, 0.3333, 0.4314], ["Si", 0.6667, 0.6667, 0.4314], ["Si", 0.8333, 0.0, 0.4314], ["Si", 0.6667, 0.1667, 0.4314], ["Si", 0.8333, 0.5, 0.4314], ["Si", 0.0, 0.8333, 0.4314], ["Si", 0.0, 0.3333, 0.4314], ["C", 1.0, 0.5, 0.4178], ["C", 0.1667, 0.8333, 0.4178], ["C", 0.0, 0.0, 0.4178], ["C", 0.1667, 0.3333, 0.4178], ["C", 0.3333, 0.6667, 0.4178], ["C", 0.3333, 0.1667, 0.4178], ["C", 0.5, 0.5, 0.4178], ["C", 0.6667, 0.8333, 0.4178], ["C", 0.5, 1.0, 0.4178], ["C", 0.6667, 0.3333, 0.4178], ["C", 0.8333, 0.6667, 0.4178], ["C", 0.8333, 0.1667, 0.4178], ["Si", 1.0, 0.5, 0.3767], ["Si", 0.1667, 0.8333, 0.3767], ["Si", 0.0, 0.0, 0.3767], ["Si", 0.1667, 0.3333, 0.3767], ["Si", 0.3333, 0.6667, 0.3767], ["Si", 0.3333, 0.1667, 0.3767], ["Si", 0.5, 0.5, 0.3767], ["Si", 0.6667, 0.8333, 0.3767], ["Si", 0.5, 1.0, 0.3767], ["Si", 0.6667, 0.3333, 0.3767], ["Si", 0.8333, 0.6667, 0.3767], ["Si", 0.8333, 0.1667, 0.3767], ["C", 0.1667, 0.6667, 0.363], ["C", 0.3333, 0.0, 0.363], ["C", 0.1667, 0.1667, 0.363], ["C", 0.3333, 0.5, 0.363], ["C", 0.5, 0.8333, 0.363], ["C", 0.5, 0.3333, 0.363], ["C", 0.6667, 0.6667, 0.363], ["C", 0.8333, 0.0, 0.363], ["C", 0.6667, 0.1667, 0.363], ["C", 0.8333, 0.5, 0.363], ["C", 0.0, 0.8333, 0.363], ["C", 0.0, 0.3333, 0.363], ["H", 0.1667, 0.6667, 0.3397], ["H", 0.3333, 0.0, 0.3397], ["H", 0.1667, 0.1667, 0.3397], ["H", 0.3333, 0.5, 0.3397], ["H", 0.5, 0.8333, 0.3397], ["H", 0.5, 0.3333, 0.3397], ["H", 0.6667, 0.6667, 0.3397], ["H", 0.8333, 0.0, 0.3397], ["H", 0.6667, 0.1667, 0.3397], ["H", 0.8333, 0.5, 0.3397], ["H", 0.0, 0.8333, 0.3397], ["H", 0.0, 0.3333, 0.3397], ["Si", 0.9984, 0.5036, 0.0014], ["Si", 0.1653, 0.8365, 0.0008], ["Si", 0.9984, 0.9962, 0.001], ["Si", 0.1615, 0.3323, 0.0002], ["Si", 0.3291, 0.6675, 0.0008], ["Si", 0.3285, 0.1662, 0.0014], ["Si", 0.4966, 0.4913, 0.9977], ["Si", 0.6604, 0.8365, 0.9972], ["Si", 0.5013, 0.0047, 0.0004], ["Si", 0.6734, 0.3301, 0.0006], ["Si", 0.8323, 0.6682, 0.9992], ["Si", 0.8387, 0.1681, 0.0005], ["C", 0.1655, 0.6699, 0.0143], ["C", 0.3332, 0.003, 0.0137], ["C", 0.1643, 0.1669, 0.014], ["C", 0.3329, 0.4982, 0.0118], ["C", 0.4973, 0.8346, 0.0132], ["C", 0.5007, 0.3297, 0.0123], ["C", 0.6602, 0.6657, 0.0105], ["C", 0.8312, 0.9967, 0.0126], ["C", 0.6705, 0.1654, 0.0146], ["C", 0.8308, 0.5012, 0.014], ["C", 0.9982, 0.832, 0.0146], ["C", 1.0, 0.3362, 0.0145], ["Si", 0.1662, 0.6676, 0.0551], ["Si", 0.3334, 0.0007, 0.055], ["Si", 0.1662, 0.1665, 0.0551], ["Si", 0.3336, 0.4997, 0.0542], ["Si", 0.5001, 0.8338, 0.0545], ["Si", 0.5001, 0.3325, 0.0546], ["Si", 0.6647, 0.6665, 0.0535], ["Si", 0.8323, 0.9985, 0.0544], ["Si", 0.6679, 0.1664, 0.0551], ["Si", 0.8328, 0.5002, 0.0548], ["Si", 0.9994, 0.8325, 0.0551], ["Si", 0.9998, 0.3338, 0.0551], ["C", 0.1667, 0.5, 0.0683], ["C", 0.3333, 0.8333, 0.0683], ["C", 0.1667, 1.0, 0.0683], ["C", 0.3333, 0.3333, 0.0683], ["C", 0.5, 0.6667, 0.0683], ["C", 0.5, 0.1667, 0.0683], ["C", 0.6667, 0.5, 0.0683], ["C", 0.8333, 0.8333, 0.0683], ["C", 0.6667, 1.0, 0.0683], ["C", 0.8333, 0.3333, 0.0683], ["C", 0.0, 0.6667, 0.0683], ["C", 0.0, 0.1667, 0.0683], ["Si", 0.1667, 0.5, 0.1094], ["Si", 0.3333, 0.8333, 0.1094], ["Si", 0.1667, 1.0, 0.1094], ["Si", 0.3333, 0.3333, 0.1094], ["Si", 0.5, 0.6667, 0.1094], ["Si", 0.5, 0.1667, 0.1094], ["Si", 0.6667, 0.5, 0.1094], ["Si", 0.8333, 0.8333, 0.1094], ["Si", 0.6667, 1.0, 0.1094], ["Si", 0.8333, 0.3333, 0.1094], ["Si", 0.0, 0.6667, 0.1094], ["Si", 0.0, 0.1667, 0.1094], ["C", 0.1667, 0.6667, 0.1231], ["C", 0.3333, 0.0, 0.1231], ["C", 0.1667, 0.1667, 0.1231], ["C", 0.3333, 0.5, 0.1231], ["C", 0.5, 0.8333, 0.1231], ["C", 0.5, 0.3333, 0.1231], ["C", 0.6667, 0.6667, 0.1231], ["C", 0.8333, 0.0, 0.1231], ["C", 0.6667, 0.1667, 0.1231], ["C", 0.8333, 0.5, 0.1231], ["C", 0.0, 0.8333, 0.1231], ["C", 0.0, 0.3333, 0.1231], ["Si", 0.1667, 0.6667, 0.1642], ["Si", 0.3333, 0.0, 0.1642], ["Si", 0.1667, 0.1667, 0.1642], ["Si", 0.3333, 0.5, 0.1642], ["Si", 0.5, 0.8333, 0.1642], ["Si", 0.5, 0.3333, 0.1642], ["Si", 0.6667, 0.6667, 0.1642], ["Si", 0.8333, 0.0, 0.1642], ["Si", 0.6667, 0.1667, 0.1642], ["Si", 0.8333, 0.5, 0.1642], ["Si", 0.0, 0.8333, 0.1642], ["Si", 0.0, 0.3333, 0.1642], ["C", 1.0, 0.5, 0.1777], ["C", 0.1667, 0.8333, 0.1777], ["C", 0.0, 0.0, 0.1777], ["C", 0.1667, 0.3333, 0.1777], ["C", 0.3333, 0.6667, 0.1777], ["C", 0.3333, 0.1667, 0.1777], ["C", 0.5, 0.5, 0.1777], ["C", 0.6667, 0.8333, 0.1777], ["C", 0.5, 1.0, 0.1777], ["C", 0.6667, 0.3333, 0.1777], ["C", 0.8333, 0.6667, 0.1777], ["C", 0.8333, 0.1667, 0.1777], ["Si", 1.0, 0.5, 0.2189], ["Si", 0.1667, 0.8333, 0.2189], ["Si", 0.0, 0.0, 0.2189], ["Si", 0.1667, 0.3333, 0.2189], ["Si", 0.3333, 0.6667, 0.2189], ["Si", 0.3333, 0.1667, 0.2189], ["Si", 0.5, 0.5, 0.2189], ["Si", 0.6667, 0.8333, 0.2189], ["Si", 0.5, 1.0, 0.2189], ["Si", 0.6667, 0.3333, 0.2189], ["Si", 0.8333, 0.6667, 0.2189], ["Si", 0.8333, 0.1667, 0.2189], ["C", 0.1667, 0.6667, 0.2326], ["C", 0.3333, 0.0, 0.2326], ["C", 0.1667, 0.1667, 0.2326], ["C", 0.3333, 0.5, 0.2326], ["C", 0.5, 0.8333, 0.2326], ["C", 0.5, 0.3333, 0.2326], ["C", 0.6667, 0.6667, 0.2326], ["C", 0.8333, 0.0, 0.2326], ["C", 0.6667, 0.1667, 0.2326], ["C", 0.8333, 0.5, 0.2326], ["C", 0.0, 0.8333, 0.2326], ["C", 0.0, 0.3333, 0.2326], ["H", 0.1667, 0.6667, 0.2558], ["H", 0.3333, 0.0, 0.2558], ["H", 0.1667, 0.1667, 0.2558], ["H", 0.3333, 0.5, 0.2558], ["H", 0.5, 0.8333, 0.2558], ["H", 0.5, 0.3333, 0.2558], ["H", 0.6667, 0.6667, 0.2558], ["H", 0.8333, 0.0, 0.2558], ["H", 0.6667, 0.1667, 0.2558], ["H", 0.8333, 0.5, 0.2558], ["H", 0.0, 0.8333, 0.2558], ["H", 0.0, 0.3333, 0.2558], ["Si", 0.451, 0.1641, 0.798], ["Si", 0.0199, 0.0389, 0.827], ["O", 0.5728, 0.7574, 0.8244], ["N", 0.0383, 0.0418, 0.8655], ["O", 0.4936, 0.485, 0.6315], ["O", 0.0186, 0.9975, 0.9653], ["O", 0.4413, 0.8116, 0.9208], ["O", 0.344, 0.781, 0.7337], ["O", 0.1459, 0.317, 0.9647], ["O", 0.8353, 0.6499, 0.7399], ["O", 0.6896, 0.3143, 0.9655], ["Si", 0.5703, 0.9329, 0.9407], ["O", 0.1346, 0.7271, 0.8208], ["Si", 0.567, 0.7502, 0.8589], ["O", 0.8962, 0.7986, 0.6808], ["O", 0.6453, 0.8555, 0.9609], ["Si", 0.7065, 0.3484, 0.8467], ["O", 0.8078, 0.1385, 0.631], ["O", 0.4093, 0.5419, 0.6821], ["O", 0.1507, 0.9833, 0.915], ["O", 0.8693, 0.1586, 0.8752], ["O", 0.6888, 0.711, 0.8696], ["Si", 0.7625, 0.2034, 0.7134], ["O", 0.3269, 0.1582, 0.6302], ["O", 0.5139, 0.2451, 0.926], ["Si", 0.0243, 0.1738, 0.8832], ["O", 0.3842, 0.3669, 0.908], ["La", 0.7326, 0.6113, 0.9215], ["Si", 0.7012, 0.6771, 0.746], ["O", 0.1417, 0.6557, 0.922], ["O", 0.9283, 0.2305, 0.7179], ["Si", 0.0536, 0.6023, 0.6927], ["Si", 0.2475, 0.8526, 0.7268], ["O", 0.8264, 0.6587, 0.6309], ["O", 0.2097, 0.3001, 0.7168], ["Si", 0.6985, 0.8564, 0.8003], ["O", 0.1555, 0.7773, 0.6955], ["O", 0.0197, 0.1464, 0.9189], ["Si", 0.7945, 0.3641, 0.7963], ["Si", 0.9899, 0.5107, 0.9317], ["N", 0.8758, 0.4275, 0.831], ["N", 0.5151, 0.024, 0.9634], ["O", 0.0668, 0.1555, 0.762], ["O", 0.8426, 0.4874, 0.9195], ["O", 0.7174, 0.7512, 0.7783], ["O", 0.7028, 0.4792, 0.8665], ["Si", 0.0517, 0.1852, 0.7272], ["O", 0.8698, 0.6785, 0.8285], ["O", 0.7876, 0.2277, 0.7801], ["O", 0.0236, 0.4983, 0.6298], ["O", 0.3133, 0.0221, 0.7189], ["Si", 0.9646, 0.6027, 0.8164], ["O", 0.1674, 0.3625, 0.6325], ["La", 0.1936, 0.0168, 0.6657], ["O", 0.1654, 0.8434, 0.6321], ["Si", 0.8472, 0.8964, 0.6997], ["Si", 0.8065, 0.659, 0.8605], ["O", 0.3405, 0.2157, 0.785], ["O", 0.6099, 0.9129, 0.872], ["O", 0.7024, 0.1733, 0.6794], ["Si", 0.149, 0.9895, 0.949], ["O", 0.1411, 0.5263, 0.6791], ["O", 0.1989, 0.9105, 0.8639], ["O", 0.668, 0.055, 0.7331], ["Si", 0.6066, 0.1801, 0.9421], ["O", 0.5089, 0.1089, 0.7705], ["O", 0.1645, 0.3376, 0.8771], ["O", 0.1741, 0.8695, 0.9654], ["O", 0.4266, 0.2992, 0.6791], ["N", 0.9141, 0.5349, 0.7821], ["N", 0.9878, 0.0168, 0.6332], ["O", 0.2713, 0.425, 0.7758], ["O", 0.0005, 0.5134, 0.9669], ["O", 0.1141, 0.7912, 0.7522], ["O", 0.6886, 0.3122, 0.631], ["O", 0.6841, 0.8513, 0.6297], ["Si", 0.0037, 0.2469, 0.9432], ["O", 0.7239, 0.8044, 0.7232], ["Si", 0.1685, 0.5083, 0.6446], ["O", 0.8637, 0.171, 0.9651], ["O", 0.293, 0.5288, 0.9204], ["Si", 0.3142, 0.4597, 0.8912], ["Si", 0.4146, 0.3089, 0.938], ["O", 0.1204, 0.2031, 0.8158], ["Si", 0.697, 0.0879, 0.8814], ["N", 0.6611, 0.0869, 0.9188], ["La", 0.3337, 0.5542, 0.728], ["Si", 0.647, 0.0813, 0.7665], ["Si", 0.0713, 0.9137, 0.8826], ["Si", 0.8279, 0.9889, 0.6434], ["O", 0.655, 0.2008, 0.8665], ["O", 0.8361, 0.6796, 0.9646], ["N", 0.6163, 0.2984, 0.8133], ["Si", 0.9698, 0.6312, 0.75], ["O", 0.4856, 0.4473, 0.9612], ["O", 0.9967, 0.3667, 0.9235], ["O", 0.0885, 0.9438, 0.815], ["O", 0.9086, 0.561, 0.6754], ["O", 0.5272, 0.0281, 0.6321], ["O", 0.3, 0.1612, 0.9605], ["La", 0.4781, 0.2791, 0.725], ["Si", 0.4853, 0.4635, 0.6669], ["O", 0.0129, 0.544, 0.7262], ["O", 0.7145, 0.3133, 0.7259], ["Si", 0.2034, 0.2607, 0.7837], ["O", 0.3181, 0.6727, 0.9661], ["N", 0.9263, 0.7485, 0.8875], ["Si", 0.2944, 0.6707, 0.9316], ["O", 0.3634, 0.0193, 0.8186], ["O", 0.5488, 0.5327, 0.7419], ["O", 0.849, 0.9606, 0.8182], ["O", 0.6342, 0.9496, 0.7859], ["O", 0.7914, 0.9766, 0.6776], ["Si", 0.8184, 0.6378, 0.6654], ["O", 0.4193, 0.6006, 0.8712], ["Si", 0.6723, 0.166, 0.6455], ["O", 0.6573, 0.5465, 0.6773], ["O", 0.311, 0.6484, 0.6311], ["O", 0.9996, 0.0246, 0.7124], ["Si", 0.2011, 0.8998, 0.8284]]}, "definitions": "The barrier for holes is the channel's valence edge less the insulator's, and that for electrons is the insulator's conduction edge less the channel's. By our own rule, the glass's valence edge passes over one filled level for every 20 anions, which in oxides usually puts it 0.2 to 0.7 eV under the highest, and with nitrogen can put it further. Its conduction edge passes over up to as many empty levels that are spread over fewer than ten atoms.", "run_times": ["r²SCAN and HSE06 on the channel's crystal (8 atoms): 8 s on 16 vCPUs (Intel Xeon).", "melt, quench and vibrations of the glass with PET-MAD, 6 runs (114 atoms): 1,972 to 2,677 s each on 4 vCPUs (AMD EPYC).", "r²SCAN relaxation of the glass in the DFT code, 6 runs (114 atoms): 191 to 504 s each on 16 vCPUs (Intel Xeon).", "levels of the glass in the DFT code, once with HSE06 and twice with dielectric-dependent PBE0, 6 runs (114 atoms): 348 to 663 s each on 16 vCPUs (Intel Xeon).", "melt and quench of the insulator on the channel with PET-MAD, 10 runs (288 atoms): 1,220 to 2,070 s each on 16 vCPUs (AMD EPYC).", "r²SCAN relaxation of the stack in the DFT code, 10 runs (384 atoms): 210 to 698 s each on 16 vCPUs (Intel Xeon)."]}